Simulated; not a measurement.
{"formula": "YNi4Sn", "space_group": "F-43m", "property": "plasma frequency and Fermi velocity", "method": {"name": "r²SCAN", "program": "The DFT code and BoltzTraP2 26.3.1", "known_error": "In our tests on 28 metals, its plasma frequencies missed the measured ones by 13% in the median and were mostly too high, most of all in the magnets Fe and FeSn, at 1.7 and 2.6 times the measured."}, "notes": ["BoltzTraP2 interpolated the bands from 220 irreducible k-points. The sums over the Fermi surface are at 300 K, without spin–orbit coupling. The plasma frequency is Drude's, unscreened. All electrons are taken to have one mean free path λ, which isn't calculated. Correlations that make electrons heavier are left out."], "caution": "The crystal's structure or ground state is in some doubt; see the notes after the results.", "values": {"plasma_frequency_eV": 3.03, "rms_fermi_velocity_1e5_m_per_s": 2.54, "resistivity_times_mean_free_path_1e-16_ohm_m2": 14.8}, "structure": {"cell": {"a": 6.997}, "sites": [["Y", "4a", 0, 0, 0], ["Ni", "16e", 0.6242, 0.6242, 0.6242], ["Sn", "4c", 0.25, 0.25, 0.25]], "relaxed_in": "r²SCAN", "starting_structure": "a calculated one from the Open Quantum Materials Database"}, "ground_state": {"method": "r²SCAN", "program": "dft", "energy_above_hull_meV_per_atom": 49, "magnetic_order": "none"}, "notes_on_the_results": {"notes": ["On their own k-mesh, these sums have 0.78 states per eV and atom at the Fermi level.", "The remaining notes are on the crystal's structure and ground state.", "Another structure of this formula, one built by analogy with a form of YNi₄Si, in space group Cmmm, lies 30 meV per atom below the crystal."]}, "run_times": {"this_property": ["r²SCAN single point with band energies, 5 runs (6 atoms, 8×8×8 k-mesh): from 7 s (bands at 45 k-points) to 23 s (bands at 320 k-points) on 4 vCPUs (AMD EPYC), summing to 72 s.", "BoltzTraP2, band interpolation and Boltzmann transport, 3 runs (6 atoms, 4 bands): from 4 s (45 irreducible k-points) to 5 s (220 irreducible k-points) on 4 vCPUs (Intel Xeon), summing to 13 s.", "Together these used 5.7 vCPU-minutes."]}}